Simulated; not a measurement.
{"formula": "TlCuZrS3", "space_group": "Cmcm", "property": "Seebeck coefficient against doping and temperature", "of": {"carriers": "electrons"}, "method": {"name": "Boltzmann equation at a constant relaxation time, on HSE06's bands with spin–orbit coupling, as our own script fitted them to its levels and r²SCAN's", "program": "The DFT code and BoltzTraP2 26.3.1", "known_error": "In our tests on 16 doped crystals with gaps under 1 eV in r²SCAN, it missed 66 measured coefficients by 20 μV/K in the median, and nine in ten by under 70."}, "notes": ["BoltzTraP2 interpolated the bands from 308 k-points that symmetry leaves distinct, and misses further points near the edges by about 1 meV.", "Each mass is that of one parabolic band with as many electrons and the same conductivity or Seebeck coefficient.", "While one sign of carrier conducts, the coefficient depends on how the relaxation time changes with energy, and not on its length. The second set of values has scattering in proportion to the density of states, which in doped crystals missed measurements by more, nearly always falling short, and sometimes had the wrong sign.", "The highest power factor is sought among the dopings of 10¹⁷ to 10²¹ per cm³ that give the coefficient the carriers' own sign, and leave the Fermi level within 0.5 eV of the gap.", "Doping only moves the Fermi level in the static crystal's bands, which is crude at 10²¹ per cm³. Phonon drag and polarons are left out, and whether the crystal can be so doped or so heated isn't calculated.", "The remaining notes are on the crystal's structure and ground state.", "r²SCAN puts Cu's and Ag's filled d levels too high, so such a compound's gap is typically 0.6 to 1.1 eV too narrow, and can close."], "caution": "Some of these results are doubtful; see the notes after them.", "structure": {"cell": {"a": 3.732, "b": 14.228, "c": 9.809}, "sites": [["Tl", "4c", 0, 0.2567, 0.25], ["Cu", "4c", 0, 0.5375, 0.25], ["Zr", "4a", 0, 0, 0], ["S", "4c", 0, 0.9394, 0.25], ["S", "8f", 0, 0.3787, 0.5519]], "relaxed_in": "r²SCAN", "starting_structure": "a calculated one from the Materials Project"}, "values": {"net_doping_per_cm3": [1e+18, 1e+19, 1e+20, 1e+21], "seebeck_coefficient_microvolt_per_K": {"300 K": [-582, -388, -214, -64], "600 K": [-688, -490, -295, -111], "900 K": [-732, -534, -337, -147]}, "seebeck_coefficient_with_scattering_by_density_of_states_microvolt_per_K": {"300 K": [-468, -274, -119, -64], "600 K": [-613, -416, -232, -91], "900 K": [-679, -482, -289, -115]}, "seebeck_coefficient_by_axis_microvolt_per_K": {"a": {"300 K": [-594, -399, -223, -67], "600 K": [-694, -496, -300, -113], "900 K": [-735, -537, -339, -146]}, "b": {"300 K": [-515, -320, -146, -21], "600 K": [-626, -429, -239, -110], "900 K": [-716, -519, -327, -188]}, "c": {"300 K": [-520, -325, -151, -6], "600 K": [-617, -419, -226, -66], "900 K": [-673, -480, -285, -124]}}, "conductivity_over_relaxation_time_1e18_per_ohm_m_s": {"300 K": [0.034, 0.34, 3.3, 31], "600 K": [0.032, 0.32, 3.1, 29], "900 K": [0.029, 0.29, 2.9, 27]}, "conductivity_over_relaxation_time_by_axis_1e18_per_ohm_m_s": {"a": {"300 K": [0.087, 0.87, 8.8, 88], "600 K": [0.087, 0.87, 8.7, 83], "900 K": [0.082, 0.82, 8.2, 77]}, "b": {"300 K": [0.0059, 0.057, 0.44, 1.7], "600 K": [0.0031, 0.031, 0.28, 1.6], "900 K": [0.0024, 0.023, 0.23, 1.8]}, "c": {"300 K": [0.0099, 0.096, 0.77, 2.7], "600 K": [0.0052, 0.052, 0.47, 2.4], "900 K": [0.0036, 0.035, 0.33, 2.2]}}, "undoped_seebeck_coefficient_microvolt_per_K": {"900 K": -33}, "undoped_seebeck_coefficient_with_scattering_by_density_of_states_microvolt_per_K": {"900 K": 182}, "undoped_seebeck_coefficient_by_axis_microvolt_per_K": {"a": {"900 K": -272}, "b": {"900 K": 260}, "c": {"900 K": 843}}, "undoped_conductivity_over_relaxation_time_1e18_per_ohm_m_s": {"900 K": 0.00093}, "undoped_conductivity_over_relaxation_time_by_axis_1e18_per_ohm_m_s": {"a": {"900 K": 0.0021}, "b": {"900 K": 9.4e-05}, "c": {"900 K": 0.00055}}, "undoped_carriers_of_each_sign_per_cm3": {"900 K": 1.6e+16}, "fermi_level_above_the_conduction_band_bottom_eV": {"300 K": [-0.1, -0.03, 0.04, 0.16], "600 K": [-0.27, -0.15, -0.02, 0.15], "900 K": [-0.46, -0.28, -0.1, 0.13]}, "conductivity_mass_in_electron_masses": {"300 K": [0.82, 0.82, 0.84, 0.91], "600 K": [0.89, 0.89, 0.9, 0.97], "900 K": [0.96, 0.96, 0.97, 1.0]}, "seebeck_mass_in_electron_masses": {"300 K": [2.0, 2.0, 2.3, 2.2], "600 K": [2.3, 2.3, 2.3, 2.0], "900 K": [2.1, 2.1, 2.1, 2.0]}, "highest_power_factor_over_relaxation_time_1e10_W_per_m_K2_s": {"300 K": 20, "600 K": 41, "900 K": 59}, "doping_at_that_power_factor_per_cm3": {"300 K": 4e+20, "600 K": 5e+20, "900 K": 7e+20}, "seebeck_coefficient_at_that_power_factor_microvolt_per_K": {"300 K": -133, "600 K": -164, "900 K": -171}, "gap_of_these_bands_eV": 1.54}, "ground_state": {"method": "r²SCAN", "program": "dft", "energy_above_hull_meV_per_atom": 0, "magnetic_order": "none"}, "notes_on_the_results": {"notes": ["The bands are r²SCAN's, corrected by a fit to HSE06's own levels at 51 k-points. Near the edges the fit misses a point that is left out of it by about 15 meV, on average.", "The bands have a gap of 1.54 eV, against a gap of 0.88 eV in r²SCAN with spin–orbit coupling.", "Within 0.3 eV of their bottom, the conduction bands have minima at Γ (one valley), at the zone-boundary point k = (0, 1, 0.5) (one valley, 0.09 eV higher) and at the zone-boundary point k = (0.5, 0.5, 0) (2 valleys, 0.27 eV higher). Here k is in the reciprocal axes of the conventional cell. Near the valence band's top the fit misses one of HSE06's own levels by 62 meV. Valleys with a barrier of under 15 meV between them count as one.", "The undoped values hang on the gap, and the coefficient above all on the assumption that electrons and holes have the same relaxation time. At 900 K the two sets disagree even in its sign, so the bands alone don't settle it. At 900 K they hold only for a perfect crystal, since a real one's defects can outnumber so few carriers. At 300 and 600 K the gap is too wide for the sums to give them.", "The values without an axis are for grains of all orientations side by side. It can conduct under 5% as well along b and along c as it does at best, so the coefficient there is of little use."]}, "run_times": {"this_property": ["r²SCAN+SOC single point with band energies, 7 runs (12 atoms, 80 k-points): from 15 s (bands at 34 k-points) to 45 s (bands at 80 k-points) on 16 vCPUs (Intel Xeon), summing to 3.5 min.", "Gaussian-process model of a hybrid's correction to the bands, 4 runs: 1 to 2 s each on 4 vCPUs (AMD EPYC), summing to 6 s.", "HSE06+SOC single point with band energies, 3 runs (12 atoms, 20 k-points, light settings): from 2.4 min (bands at 12 k-points) to 3.3 min (bands at 18 k-points) on 16 vCPUs (Intel Xeon), summing to 8.5 min.", "BoltzTraP2, band interpolation and Boltzmann transport (12 atoms, 11 bands, 308 irreducible k-points): 3 s on 4 vCPUs (AMD EPYC).", "BoltzTraP2, band interpolation and search for valleys (12 atoms, 11 bands, 308 irreducible k-points): 2 s on 4 vCPUs (AMD EPYC).", "Together these used 3.2 vCPU-hours."]}}